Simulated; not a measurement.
{"formula": "Pd8CuBi2", "space_group": "C2/m", "property": "optical response and colour of a metal", "method": {"name": "r²SCAN", "program": "dft", "known_error": "In our tests on 21 metals, its reflectance near 633 nm missed the measured one by 4 percentage points in the median, but by 19 to 28 in copper, TiN and AuAl₂, and in an earlier test by 38 in VN."}, "notes": ["The spectrum is that of independent particles, without local fields or spin–orbit coupling. The free electrons' damping isn't calculated, but taken as 0.1 eV. The transitions between bands are smeared by 0.1 eV, and their lifetimes, which would smooth peaks and dips, are left out.", "A reflectance is a flat surface's at normal incidence, and the colour is that of its mirror reflection in daylight. They and ε are means over polarisations. The film is free-standing and has that mean ε, and the sunlight is AM1.5G. The sphere is far smaller than the wavelength, and a value for a range is a mean over photon energy.", "The lowest plasmon is taken as the first energy at which ε₁ rises through zero with an ε₂ under 2, or under 5 if that zero is sharp."], "values": {"unscreened_plasma_energy_of_free_electrons_eV": 4.46, "least_unscreened_plasma_energy_over_polarisations_eV": 4.09, "polarisation_of_plasmon_and_onset": "in the direction in which the crystal conducts best", "lowest_plasmon_eV": null, "interband_onset_eV": null, "reflectance_percent": {"450 nm": 52, "550 nm": 58, "633 nm": 61, "650 nm": 61}, "permittivity_at_633_nm": {"ε1": -7.3, "ε2": 18}, "interband_ε2": {"0.5 eV": 95, "0.75 eV": 57, "1 eV": 39, "1.25 eV": 29, "1.5 eV": 22, "2 eV": 17, "3 eV": 10, "5 eV": 6.7}, "plasmonic_quality_−ε1/ε2_at_633_nm": 0.42, "colour_CIELAB": {"L*": 81, "a*": 1, "b*": 5, "C*": 6}, "sunlight_absorbed_by_an_opaque_piece_percent": 35, "daylight_through_a_10_nm_film_percent": 28, "width_of_hyperbolic_range_eV": 0.0, "absorption_of_a_small_sphere_in_water_um2_per_um3": {"400 to 700 nm": 20, "700 to 1350 nm": 4.8}, "mean_interband_ε2_from_800_to_2500_nm": 44}, "structure": {"cell": {"a": 14.572, "b": 4.183, "c": 5.988, "beta": 100.26}, "sites": [["Pd", "4i", 0.0868, 0, 0.4434], ["Pd", "4i", 0.1705, 0, 0.9041], ["Pd", "4i", 0.2796, 0, 0.3596], ["Pd", "4i", 0.4599, 0, 0.2642], ["Cu", "2a", 0, 0, 0], ["Bi", "4i", 0.3556, 0, 0.8109]], "relaxed_in": "r²SCAN", "starting_structure": "a calculated one from the Alexandria database"}, "ground_state": {"method": "r²SCAN", "program": "dft", "energy_above_hull_meV_per_atom": 33, "magnetic_order": "none"}, "notes_on_the_results": {"notes": ["The free electrons' plasma energy is 4.46 eV (4.7 nearly perpendicular to the ab plane, 4.5 along b and 4.1 at 4° from a). The plasmon is given for light polarised in the direction in which the crystal conducts best. That polarisation's ε₁ first rises through zero at 7.75 eV, but with an ε₂ of 3.8 that is too damped to count as a plasmon. With such a loss a zero counts only if its width is under a fifth of its energy, and this one's width is more than that energy. That polarisation has no plasmon up to 24 eV.", "For light polarised in the direction in which the crystal conducts best, the ε₂ of the transitions between bands is already over 1 at 0.3 eV, the lowest energy that is looked at, so no onset is given.", "At 633 nm, depending on the polarisation, the reflectance runs from 59 to 64%, a contrast of 5 points.", "The absorption of a small sphere of it in water has no strong, clear peak between 0.5 and 5 eV, but rises to 67 μm² per μm³ by 5 eV. The sphere's plasmon needs ε₁ near −3.5 and a small ε₂.", "From 6.94 eV to 8 eV, the highest that is looked at, ε₁ is negative for one polarisation and positive for another, and that is the widest of several such stretches. But to count as hyperbolic it has to be larger in size than ε₂ in both, and no such range is 0.05 eV wide. Within that stretch it comes nearest at 7.18 eV, where ε is −0.23 + 3.9i along b and 0.23 + 4.1i nearly perpendicular to the bc plane."]}, "run_times": {"this_property": ["r²SCAN single point with independent-particle optics (11 atoms, 360 k-points, 180-point k-mesh for the optics, 193 bands, k·p interpolation between the k-points): 54 s on 16 vCPUs (AMD EPYC)."]}}